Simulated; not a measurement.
{"material": "amorphous Ga₂Si₂O₇ on Si", "family": "amorphous insulators on silicon, germanium and other cubic channels", "design": {"channel": "Si", "host": "Ga", "guest": "Si", "share": 0.5, "nitrogen": 0}, "what": "one periodic stack of amorphous Ga₂Si₂O₇ and Si(001), with two interfaces", "formula": "Ga24O100Si112", "method": "A stack is periodic, with two abrupt interfaces on Si(001), and has no native oxide, interlayer, hydrogen or fixed charge. The insulator has just enough extra anions to take the electrons of the faces' cut bonds. The insulator was melted and quenched between the faces by the learned potential PET-MAD, with every mass set to 25 u, under restraints that keep the channel whole, its back bonds free of anions, the anions apart and the film unpolarised. Then r²SCAN relaxed it for up to about eight steps at one k-point, with the channel's inner planes held, and lined up the two sides by the potentials at their atoms. The insulator's edges are medians over 6 cells of the glass alone, which PET-MAD quenched and r²SCAN relaxed. They are from PBE0 with 1/ε∞ of exact exchange, in one snapshot of PET-MAD's zero-point and 300 K vibrations. The channel's edges are HSE06's at r²SCAN's lattice, with the valence edge raised as spin–orbit coupling raises r²SCAN's. The code is our DFT code, but for the channel's lattice and spin–orbit shift and the glass's ε∞, which are VASP's.", "check_against_measurements": {"summary": "This method failed its check, against internal photoemission from one group on 12 channels and photoemission from seven groups on silicon. Between channels, a change in the insulator's conduction edge over the channel's valence edge was 0.68 eV off (root mean square), where 0.5 was allowed and predicting no change gives 0.70. A change of insulator was 0.69 eV off for electrons, against 0.64, and 0.87 for holes, against 0.92. Without silica, both were about twice as far off as predicting no change. Against internal photoemission, the conduction edges of insulators other than silica lay 0.5 eV too low on silicon, on average, and 0.5 eV too high on germanium. Barriers for holes were 0.7 eV too high on average, and Al₂O₃'s and HfO₂'s on silicon 0.9 to 2.3 eV too high. Nine of the alloy channels weren't compared, SiGe among them. The channel's gap, which the barrier for electrons subtracts, is unchecked, as are the density, the permittivity and the bonds.", "properties": {}}, "caveats": ["The potential feels no long-range field, and it sets where the ions near the interface end up, and so the interface's dipole. Melting eight pairs again in r²SCAN moved their mean barriers by up to 0.7 eV, and the standard errors leave that out.", "A stack has a gap if r²SCAN gives it over 0.3 eV at its one k-point. The others are averaged in, and the mean is unsound if they are the majority.", "By our own rule, a cell is partly crystallised if its cations' strongest Bragg peak is over half a perfect crystal's. Glassy ones have 0.15 to 0.4 of it, and some lie between.", "The hybrid's gaps of these glasses can miss those of real films by about 2 eV either way. Silica's is 9.9 eV against a measured 8.9 (Afanas'ev and Stesmans, 2000)."], "against_photoemission": "This very pair wasn't compared. In the check's Si₀.₆Hf₀.₄O₂ on Si, the insulator's conduction edge over the channel's valence edge is 0.28 eV above one group's measured value, and the barrier for holes is 1.22 eV above one group's measured value. In the check's SiO₂ on Si, the insulator's conduction edge over the channel's valence edge is 0.11 eV below the median of 3 series of measurements (whose values span 0.2 eV), and the barrier for holes is 1.13 eV above the median of 5 series of measurements (whose values span 0.5 eV). This design may miss by another amount.", "this_stack": {"electron_barrier_ev": 0.405, "hole_barrier_ev": 5.315, "r2scan_gap_at_one_k_point_ev": 0.608}, "mean_of_all_stacks": {"electron_barrier_ev": null, "hole_barrier_ev": null, "percent_with_a_gap": 40.0}, "partly_crystallised": false, "strongest_bragg_peak_of_the_cations": 0.177, "mean_atom_of_the_channel_faces": {"bonds_to_insulator_anions": 2.0, "bonds_to_insulator_cations": 0.0, "bonds_along_the_face": 0.0, "share_with_under_four_bonds": 0.0}, "largest_force_left_ev_angstrom": 0.133, "quench_ps": 14.7, "structure_from_learned_potential": {"lattice_angstrom": [[10.88, 0.0, 0.0], [0.0, 10.88, 0.0], [0.0, 0.0, 32.251]], "sites_fractional": [["Si", 0.9965, 0.9955, 0.4069], ["Si", 0.2047, 0.1898, 0.4267], ["Si", 0.0251, 0.5177, 0.4239], ["Si", 0.2191, 0.7384, 0.4208], ["Si", 0.5027, 0.0167, 0.4141], ["Si", 0.7218, 0.2128, 0.4284], ["Si", 0.5018, 0.5162, 0.4335], ["Si", 0.8021, 0.7925, 0.42], ["Si", 0.1284, 0.3653, 0.3853], ["Si", 0.3592, 0.1252, 0.3777], ["Si", 0.1246, 0.8656, 0.3717], ["Si", 0.3796, 0.6314, 0.3843], ["Si", 0.62, 0.3772, 0.3895], ["Si", 0.8646, 0.1335, 0.3774], ["Si", 0.6296, 0.8719, 0.3805], ["Si", 0.8808, 0.6243, 0.3814], ["Si", 0.0005, 0.2554, 0.3385], ["Si", 0.2486, 0.9974, 0.3345], ["Si", 0.9946, 0.7421, 0.3344], ["Si", 0.2544, 0.497, 0.3414], ["Si", 0.4975, 0.2555, 0.3405], ["Si", 0.7461, 0.0001, 0.3365], ["Si", 0.5012, 0.7488, 0.3386], ["Si", 0.7458, 0.4977, 0.3418], ["Si", 0.125, 0.125, 0.2952], ["Si", 0.375, 0.375, 0.2952], ["Si", 0.125, 0.625, 0.2952], ["Si", 0.375, 0.875, 0.2952], ["Si", 0.625, 0.125, 0.2952], ["Si", 0.875, 0.375, 0.2952], ["Si", 0.625, 0.625, 0.2952], ["Si", 0.875, 0.875, 0.2952], ["Si", 0.0, 0.0, 0.253], ["Si", 0.25, 0.25, 0.253], ["Si", 0.0, 0.5, 0.253], ["Si", 0.25, 0.75, 0.253], ["Si", 0.5, 0.0, 0.253], ["Si", 0.75, 0.25, 0.253], ["Si", 0.5, 0.5, 0.253], ["Si", 0.75, 0.75, 0.253], ["Si", 0.125, 0.375, 0.2108], ["Si", 0.375, 0.125, 0.2108], ["Si", 0.125, 0.875, 0.2108], ["Si", 0.375, 0.625, 0.2108], ["Si", 0.625, 0.375, 0.2108], ["Si", 0.875, 0.125, 0.2108], ["Si", 0.625, 0.875, 0.2108], ["Si", 0.875, 0.625, 0.2108], ["Si", 0.0, 0.25, 0.1687], ["Si", 0.25, 0.0, 0.1687], ["Si", 0.0, 0.75, 0.1687], ["Si", 0.25, 0.5, 0.1687], ["Si", 0.5, 0.25, 0.1687], ["Si", 0.75, 0.0, 0.1687], ["Si", 0.5, 0.75, 0.1687], ["Si", 0.75, 0.5, 0.1687], ["Si", 0.125, 0.125, 0.1265], ["Si", 0.375, 0.375, 0.1265], ["Si", 0.125, 0.625, 0.1265], ["Si", 0.375, 0.875, 0.1265], ["Si", 0.625, 0.125, 0.1265], ["Si", 0.875, 0.375, 0.1265], ["Si", 0.625, 0.625, 0.1265], ["Si", 0.875, 0.875, 0.1265], ["Si", 0.0016, 0.0011, 0.0837], ["Si", 0.2486, 0.2481, 0.0808], ["Si", 0.0068, 0.498, 0.0839], ["Si", 0.2448, 0.7533, 0.0834], ["Si", 0.4979, 0.0023, 0.0828], ["Si", 0.7458, 0.2499, 0.0837], ["Si", 0.5005, 0.5, 0.0846], ["Si", 0.7549, 0.7432, 0.0874], ["Si", 0.1247, 0.3766, 0.0371], ["Si", 0.3704, 0.121, 0.0354], ["Si", 0.1256, 0.8823, 0.039], ["Si", 0.3739, 0.6239, 0.0437], ["Si", 0.6218, 0.3765, 0.0405], ["Si", 0.8693, 0.1224, 0.0422], ["Si", 0.6282, 0.8628, 0.0478], ["Si", 0.8839, 0.6298, 0.0446], ["Si", 0.9725, 0.2638, 0.999], ["Si", 0.2974, 0.9574, 0.9863], ["Si", 0.9642, 0.783, 0.9986], ["Si", 0.2662, 0.4994, 0.9969], ["Si", 0.4666, 0.2851, 0.9975], ["Si", 0.7494, 0.9785, 0.0046], ["Si", 0.501, 0.7506, 0.0034], ["Si", 0.7823, 0.4816, 0.0059], ["O", 0.3779, 0.9031, 0.5324], ["O", 0.6031, 0.0737, 0.7457], ["O", 0.4962, 0.3047, 0.5966], ["O", 0.1774, 0.7927, 0.6982], ["O", 0.659, 0.2826, 0.8857], ["O", 0.5165, 0.0502, 0.6149], ["O", 0.0859, 0.0186, 0.7104], ["Si", 0.7731, 0.7661, 0.5711], ["O", 0.6974, 0.7899, 0.6133], ["O", 0.886, 0.9059, 0.7934], ["Si", 0.6309, 0.5583, 0.6968], ["O", 0.0054, 0.716, 0.9561], ["O", 0.2876, 0.0555, 0.7651], ["O", 0.4725, 0.809, 0.7667], ["Ga", 0.5866, 0.1614, 0.7931], ["Ga", 0.1399, 0.691, 0.7435], ["Ga", 0.5096, 0.9309, 0.7325], ["O", 0.2041, 0.7885, 0.8856], ["Si", 0.4598, 0.7076, 0.8026], ["O", 0.6021, 0.0498, 0.889], ["O", 0.8244, 0.005, 0.6618], ["O", 0.1207, 0.4239, 0.6372], ["O", 0.0086, 0.2026, 0.9542], ["O", 0.4357, 0.9953, 0.4583], ["Si", 0.3007, 0.0705, 0.8129], ["Ga", 0.471, 0.9273, 0.6476], ["O", 0.2407, 0.1939, 0.4759], ["Si", 0.4144, 0.6436, 0.6476], ["Si", 0.6433, 0.7032, 0.4883], ["Ga", 0.7617, 0.8412, 0.6616], ["O", 0.0686, 0.9466, 0.6198], ["O", 0.5308, 0.7944, 0.4799], ["O", 0.2005, 0.8234, 0.7756], ["O", 0.4397, 0.1297, 0.8214], ["O", 0.0128, 0.1509, 0.7969], ["O", 0.0591, 0.7588, 0.8294], ["O", 0.381, 0.9595, 0.6971], ["O", 0.7456, 0.5544, 0.9642], ["Ga", 0.0183, 0.9492, 0.5608], ["Si", 0.4849, 0.9248, 0.4992], ["O", 0.0537, 0.5056, 0.5519], ["O", 0.8259, 0.7004, 0.8267], ["Ga", 0.0733, 0.8185, 0.6551], ["O", 0.6375, 0.4728, 0.7382], ["O", 0.394, 0.4636, 0.4638], ["O", 0.5146, 0.218, 0.5117], ["O", 0.3916, 0.4257, 0.5439], ["O", 0.0747, 0.0372, 0.8977], ["O", 0.3527, 0.0306, 0.9385], ["O", 0.9804, 0.209, 0.6732], ["Ga", 0.9016, 0.6365, 0.7055], ["O", 0.0164, 0.2571, 0.8736], ["O", 0.8721, 0.3717, 0.9893], ["O", 0.1969, 0.5464, 0.761], ["O", 0.232, 0.5786, 0.956], ["O", 0.6497, 0.0391, 0.9734], ["Si", 0.2078, 0.7988, 0.8294], ["O", 0.7298, 0.1303, 0.8254], ["O", 0.5103, 0.2437, 0.9475], ["O", 0.1001, 0.0279, 0.5195], ["O", 0.417, 0.3417, 0.8764], ["O", 0.824, 0.3627, 0.6097], ["O", 0.2625, 0.9505, 0.8411], ["Si", 0.7673, 0.3658, 0.6564], ["O", 0.71, 0.1786, 0.5605], ["O", 0.8446, 0.1344, 0.7413], ["O", 0.6996, 0.2265, 0.6618], ["O", 0.6097, 0.1178, 0.422], ["O", 0.2868, 0.5856, 0.6648], ["Si", 0.6418, 0.1454, 0.515], ["O", 0.4144, 0.866, 0.9898], ["Si", 0.1478, 0.5615, 0.6518], ["Ga", 0.0201, 0.1585, 0.7296], ["Ga", 0.9696, 0.0731, 0.6404], ["O", 0.6027, 0.5749, 0.4664], ["O", 0.3055, 0.6345, 0.5202], ["Ga", 0.386, 0.3058, 0.8235], ["O", 0.8705, 0.3858, 0.5306], ["O", 0.8417, 0.1173, 0.899], ["O", 0.7403, 0.1954, 0.4798], ["Ga", 0.8819, 0.241, 0.5592], ["Si", 0.0831, 0.2427, 0.8297], ["O", 0.7689, 0.7437, 0.4659], ["Si", 0.5874, 0.4713, 0.7853], ["Si", 0.987, 0.15, 0.9079], ["O", 0.683, 0.514, 0.8209], ["O", 0.1255, 0.626, 0.4337], ["O", 0.6215, 0.9181, 0.6872], ["O", 0.0909, 0.0904, 0.4302], ["Si", 0.6358, 0.5946, 0.9347], ["O", 0.0967, 0.3777, 0.8101], ["O", 0.4088, 0.782, 0.6318], ["O", 0.8662, 0.4239, 0.6893], ["O", 0.9642, 0.6946, 0.7575], ["O", 0.5505, 0.3284, 0.7968], ["Ga", 0.2564, 0.7956, 0.5162], ["Ga", 0.8639, 0.0662, 0.7937], ["O", 0.1863, 0.4254, 0.4969], ["O", 0.5529, 0.6948, 0.9591], ["Si", 0.7106, 0.1434, 0.8777], ["Ga", 0.6123, 0.1803, 0.6105], ["Ga", 0.0394, 0.6596, 0.567], ["O", 0.3316, 0.7119, 0.8275], ["O", 0.8638, 0.6404, 0.5781], ["Ga", 0.7285, 0.0862, 0.7008], ["O", 0.6556, 0.4648, 0.658], ["O", 0.553, 0.4743, 0.9248], ["Ga", 0.028, 0.3702, 0.68], ["Ga", 0.2182, 0.9552, 0.9027], ["O", 0.311, 0.3416, 0.7758], ["O", 0.9499, 0.1128, 0.5851], ["O", 0.2508, 0.1859, 0.5567], ["O", 0.0423, 0.2613, 0.5207], ["Si", 0.1593, 0.1619, 0.5177], ["Si", 0.5029, 0.4509, 0.5794], ["O", 0.9038, 0.8999, 0.4317], ["O", 0.455, 0.5527, 0.6106], ["O", 0.9168, 0.7745, 0.6715], ["O", 0.1001, 0.3241, 0.7317], ["O", 0.1069, 0.7972, 0.5456], ["Si", 0.1787, 0.4041, 0.7682], ["O", 0.9742, 0.4645, 0.4679], ["O", 0.5052, 0.6291, 0.6877], ["O", 0.5783, 0.7307, 0.8326], ["O", 0.7004, 0.6421, 0.8931], ["O", 0.365, 0.3891, 0.985], ["O", 0.736, 0.6635, 0.7015], ["O", 0.6761, 0.7137, 0.537], ["O", 0.6088, 0.9992, 0.5152], ["Ga", 0.2266, 0.9401, 0.7278], ["O", 0.8671, 0.872, 0.5588], ["Ga", 0.7955, 0.4858, 0.5681], ["Si", 0.6978, 0.6485, 0.8434], ["Ga", 0.3975, 0.2469, 0.5489], ["O", 0.2239, 0.1853, 0.8353], ["Si", 0.9343, 0.7691, 0.8022], ["Si", 0.534, 0.3393, 0.9064], ["Si", 0.0365, 0.4161, 0.512], ["Ga", 0.5225, 0.0619, 0.9381], ["O", 0.0579, 0.572, 0.6939], ["O", 0.8548, 0.8832, 0.986], ["O", 0.1032, 0.6735, 0.6214], ["O", 0.1968, 0.8832, 0.9563], ["O", 0.2443, 0.8205, 0.4606], ["O", 0.4712, 0.5635, 0.7872], ["Ga", 0.16, 0.7168, 0.936], ["O", 0.6326, 0.4787, 0.5601], ["Si", 0.3122, 0.4968, 0.5048]]}, "structure_after_r2scan": {"lattice_angstrom": [[10.88, 0.0, 0.0], [0.0, 10.88, 0.0], [0.0, 0.0, 32.251]], "sites_fractional": [["Si", 0.9979, 0.9987, 0.4063], ["Si", 0.205, 0.1943, 0.4243], ["Si", 0.0283, 0.5239, 0.4222], ["Si", 0.2222, 0.7429, 0.4197], ["Si", 0.505, 0.0195, 0.4134], ["Si", 0.7235, 0.2156, 0.4267], ["Si", 0.5045, 0.5201, 0.4326], ["Si", 0.8039, 0.7968, 0.4194], ["Si", 0.1282, 0.3685, 0.3847], ["Si", 0.361, 0.1272, 0.3772], ["Si", 0.126, 0.8688, 0.3715], ["Si", 0.3829, 0.6353, 0.3843], ["Si", 0.6215, 0.3803, 0.3894], ["Si", 0.8657, 0.1354, 0.3767], ["Si", 0.6313, 0.8744, 0.3806], ["Si", 0.8814, 0.6286, 0.3811], ["Si", 0.0016, 0.2565, 0.3378], ["Si", 0.2502, 0.9989, 0.334], ["Si", 0.9967, 0.7444, 0.3341], ["Si", 0.2562, 0.4993, 0.3411], ["Si", 0.4997, 0.2567, 0.34], ["Si", 0.7472, 0.0014, 0.3362], ["Si", 0.5036, 0.7511, 0.3382], ["Si", 0.7474, 0.5, 0.3413], ["Si", 0.125, 0.125, 0.2952], ["Si", 0.375, 0.375, 0.2952], ["Si", 0.125, 0.625, 0.2952], ["Si", 0.375, 0.875, 0.2952], ["Si", 0.625, 0.125, 0.2952], ["Si", 0.875, 0.375, 0.2952], ["Si", 0.625, 0.625, 0.2952], ["Si", 0.875, 0.875, 0.2952], ["Si", 0.0, 0.0, 0.253], ["Si", 0.25, 0.25, 0.253], ["Si", 0.0, 0.5, 0.253], ["Si", 0.25, 0.75, 0.253], ["Si", 0.5, 0.0, 0.253], ["Si", 0.75, 0.25, 0.253], ["Si", 0.5, 0.5, 0.253], ["Si", 0.75, 0.75, 0.253], ["Si", 0.125, 0.375, 0.2108], ["Si", 0.375, 0.125, 0.2108], ["Si", 0.125, 0.875, 0.2108], ["Si", 0.375, 0.625, 0.2108], ["Si", 0.625, 0.375, 0.2108], ["Si", 0.875, 0.125, 0.2108], ["Si", 0.625, 0.875, 0.2108], ["Si", 0.875, 0.625, 0.2108], ["Si", 0.0, 0.25, 0.1687], ["Si", 0.25, 0.0, 0.1687], ["Si", 0.0, 0.75, 0.1687], ["Si", 0.25, 0.5, 0.1687], ["Si", 0.5, 0.25, 0.1687], ["Si", 0.75, 0.0, 0.1687], ["Si", 0.5, 0.75, 0.1687], ["Si", 0.75, 0.5, 0.1687], ["Si", 0.125, 0.125, 0.1265], ["Si", 0.375, 0.375, 0.1265], ["Si", 0.125, 0.625, 0.1265], ["Si", 0.375, 0.875, 0.1265], ["Si", 0.625, 0.125, 0.1265], ["Si", 0.875, 0.375, 0.1265], ["Si", 0.625, 0.625, 0.1265], ["Si", 0.875, 0.875, 0.1265], ["Si", 0.9995, 0.0025, 0.0841], ["Si", 0.2484, 0.2503, 0.0806], ["Si", 0.0066, 0.4988, 0.084], ["Si", 0.2491, 0.7465, 0.0854], ["Si", 0.4972, 0.0036, 0.0827], ["Si", 0.7476, 0.2484, 0.083], ["Si", 0.5035, 0.4973, 0.085], ["Si", 0.7529, 0.7448, 0.0868], ["Si", 0.1267, 0.3815, 0.0366], ["Si", 0.3693, 0.1223, 0.0347], ["Si", 0.1174, 0.8661, 0.0441], ["Si", 0.3792, 0.6222, 0.0446], ["Si", 0.6211, 0.374, 0.0396], ["Si", 0.8724, 0.1235, 0.0403], ["Si", 0.628, 0.8678, 0.0468], ["Si", 0.8811, 0.6273, 0.0445], ["Si", 0.9755, 0.2699, 0.9986], ["Si", 0.2724, 0.945, 0.0018], ["Si", 0.9647, 0.7763, 0.9987], ["Si", 0.2718, 0.504, 0.9968], ["Si", 0.4664, 0.2851, 0.9957], ["Si", 0.7536, 0.9773, 0.0032], ["Si", 0.4959, 0.7567, 0.0042], ["Si", 0.7804, 0.4809, 0.0053], ["O", 0.3793, 0.9099, 0.532], ["O", 0.6102, 0.1012, 0.7445], ["O", 0.4981, 0.3073, 0.5947], ["O", 0.183, 0.8025, 0.6992], ["O", 0.6675, 0.2933, 0.8854], ["O", 0.5256, 0.0519, 0.6137], ["O", 0.1021, 0.0216, 0.7161], ["Si", 0.7765, 0.773, 0.5707], ["O", 0.703, 0.8014, 0.6133], ["O", 0.8956, 0.9214, 0.7987], ["Si", 0.6412, 0.5683, 0.6967], ["O", 0.017, 0.7215, 0.9556], ["O", 0.3307, 0.0561, 0.7641], ["O", 0.4855, 0.8296, 0.7654], ["Ga", 0.6025, 0.1841, 0.7935], ["Ga", 0.1507, 0.7042, 0.746], ["Ga", 0.5116, 0.9612, 0.7337], ["O", 0.2262, 0.8071, 0.8883], ["Si", 0.4795, 0.7299, 0.802], ["O", 0.6303, 0.055, 0.8847], ["O", 0.8244, 0.0299, 0.6563], ["O", 0.1168, 0.4464, 0.6379], ["O", 0.0214, 0.2128, 0.9538], ["O", 0.4353, 0.9964, 0.4573], ["Si", 0.3241, 0.0809, 0.8124], ["Ga", 0.4805, 0.9306, 0.6469], ["O", 0.242, 0.2036, 0.4738], ["Si", 0.4169, 0.6472, 0.6487], ["Si", 0.6457, 0.7071, 0.488], ["Ga", 0.7679, 0.8664, 0.6592], ["O", 0.0694, 0.9607, 0.6185], ["O", 0.5324, 0.7978, 0.4808], ["O", 0.219, 0.8311, 0.7767], ["O", 0.4588, 0.1466, 0.8219], ["O", 0.0253, 0.166, 0.7956], ["O", 0.0797, 0.7796, 0.8323], ["O", 0.3892, 0.9666, 0.6947], ["O", 0.7468, 0.564, 0.965], ["Ga", 0.0227, 0.9558, 0.5583], ["Si", 0.486, 0.9295, 0.4985], ["O", 0.0532, 0.5162, 0.5516], ["O", 0.849, 0.7134, 0.8339], ["Ga", 0.0789, 0.8423, 0.6572], ["O", 0.6476, 0.4824, 0.7378], ["O", 0.3945, 0.4704, 0.4631], ["O", 0.5166, 0.2261, 0.5091], ["O", 0.3956, 0.4335, 0.543], ["O", 0.0931, 0.0518, 0.8951], ["O", 0.3805, 0.0493, 0.9207], ["O", 0.0138, 0.2091, 0.6703], ["Ga", 0.9083, 0.6757, 0.7108], ["O", 0.0395, 0.2728, 0.8732], ["O", 0.8712, 0.3735, 0.987], ["O", 0.2071, 0.5556, 0.7577], ["O", 0.2436, 0.5941, 0.9576], ["O", 0.6598, 0.0336, 0.9691], ["Si", 0.2292, 0.8164, 0.8328], ["O", 0.7484, 0.1552, 0.8231], ["O", 0.5208, 0.2479, 0.947], ["O", 0.1031, 0.0368, 0.5175], ["O", 0.4262, 0.3525, 0.876], ["O", 0.8279, 0.3687, 0.609], ["O", 0.277, 0.9651, 0.8395], ["Si", 0.7706, 0.371, 0.6554], ["O", 0.7109, 0.1859, 0.5581], ["O", 0.8595, 0.1363, 0.7383], ["O", 0.6953, 0.2364, 0.6601], ["O", 0.6108, 0.1194, 0.4248], ["O", 0.2849, 0.6006, 0.6662], ["Si", 0.6428, 0.1516, 0.5124], ["O", 0.3969, 0.8638, 0.9917], ["Si", 0.143, 0.5821, 0.6546], ["Ga", 0.0355, 0.1661, 0.7277], ["Ga", 0.9698, 0.0915, 0.6342], ["O", 0.6045, 0.5788, 0.4663], ["O", 0.3102, 0.6423, 0.5205], ["Ga", 0.3963, 0.32, 0.8232], ["O", 0.8705, 0.399, 0.5291], ["O", 0.8616, 0.1362, 0.8961], ["O", 0.7468, 0.2009, 0.479], ["Ga", 0.8806, 0.2463, 0.5517], ["Si", 0.0989, 0.255, 0.8284], ["O", 0.7706, 0.7491, 0.4658], ["Si", 0.6013, 0.4902, 0.7853], ["Si", 0.0065, 0.1639, 0.9069], ["O", 0.7017, 0.5351, 0.819], ["O", 0.1305, 0.6292, 0.4329], ["O", 0.6324, 0.9365, 0.6886], ["O", 0.0922, 0.0943, 0.4297], ["Si", 0.6349, 0.6031, 0.936], ["O", 0.1112, 0.3896, 0.8083], ["O", 0.4189, 0.7848, 0.6315], ["O", 0.8693, 0.4031, 0.6906], ["O", 0.9766, 0.7157, 0.7624], ["O", 0.5628, 0.3491, 0.7978], ["Ga", 0.2589, 0.8022, 0.5151], ["Ga", 0.8781, 0.0814, 0.7926], ["O", 0.1888, 0.434, 0.4979], ["O", 0.5501, 0.7034, 0.9596], ["Si", 0.7289, 0.1588, 0.8761], ["Ga", 0.6158, 0.1853, 0.6083], ["Ga", 0.0413, 0.6689, 0.5685], ["O", 0.355, 0.7321, 0.8292], ["O", 0.866, 0.6483, 0.5797], ["Ga", 0.7338, 0.1017, 0.6996], ["O", 0.6677, 0.4785, 0.6574], ["O", 0.557, 0.4804, 0.9259], ["Ga", 0.0321, 0.3753, 0.679], ["Ga", 0.2399, 0.9756, 0.9061], ["O", 0.3259, 0.3551, 0.7743], ["O", 0.95, 0.1219, 0.5793], ["O", 0.251, 0.1974, 0.5544], ["O", 0.0416, 0.2708, 0.5179], ["Si", 0.1605, 0.1718, 0.5152], ["Si", 0.5034, 0.4554, 0.5797], ["O", 0.9055, 0.9038, 0.4316], ["O", 0.4505, 0.5501, 0.6126], ["O", 0.9209, 0.8109, 0.6767], ["O", 0.1127, 0.3333, 0.7299], ["O", 0.1111, 0.8044, 0.5459], ["Si", 0.1919, 0.4136, 0.7662], ["O", 0.9775, 0.4753, 0.467], ["O", 0.5116, 0.6326, 0.6877], ["O", 0.6043, 0.7544, 0.8287], ["O", 0.6951, 0.6524, 0.8936], ["O", 0.3654, 0.3901, 0.9828], ["O", 0.7447, 0.6743, 0.7023], ["O", 0.6809, 0.7179, 0.537], ["O", 0.6093, 0.0059, 0.5141], ["Ga", 0.2441, 0.9451, 0.7298], ["O", 0.8714, 0.8781, 0.5582], ["Ga", 0.7985, 0.4932, 0.5687], ["Si", 0.7134, 0.6652, 0.8447], ["Ga", 0.3989, 0.2551, 0.5459], ["O", 0.2403, 0.1973, 0.8306], ["Si", 0.9506, 0.7879, 0.808], ["Si", 0.5409, 0.3454, 0.9072], ["Si", 0.0384, 0.4278, 0.5109], ["Ga", 0.5382, 0.0589, 0.9321], ["O", 0.0496, 0.5913, 0.6956], ["O", 0.8592, 0.8796, 0.9862], ["O", 0.0988, 0.6932, 0.6236], ["O", 0.1965, 0.9103, 0.9585], ["O", 0.2419, 0.8256, 0.4601], ["O", 0.4881, 0.5857, 0.7867], ["Ga", 0.1737, 0.7363, 0.9384], ["O", 0.6344, 0.4874, 0.5622], ["Si", 0.3153, 0.5055, 0.5042]]}, "definitions": "The barrier for holes is the channel's valence edge less the insulator's, and that for electrons is the insulator's conduction edge less the channel's. By our own rule, the glass's valence edge passes over one filled level for every 20 anions, which in oxides usually puts it 0.2 to 0.7 eV under the highest, and with nitrogen can put it further. Its conduction edge passes over up to as many empty levels that are spread over fewer than ten atoms.", "notes_on_the_results": {"why_null": "Most of this design's stacks have no gap, so charge can cross their interfaces and pin the line-up. The mean barriers are left null, as are those of each stack with no gap."}, "run_times": ["r²SCAN and HSE06 on the channel's crystal in our DFT code (8 atoms): 26 s on 16 vCPUs (Intel Xeon).", "melt, quench and vibrations of the glass with PET-MAD, 6 runs (121 atoms): 2,472 to 2,570 s each on 4 vCPUs (AMD EPYC).", "r²SCAN relaxation of the glass in our DFT code, 6 runs (121 atoms): 271 to 536 s each on 16 vCPUs (AMD EPYC, Intel Xeon).", "levels of the glass in our DFT code, once with HSE06 and twice with dielectric-dependent PBE0, 6 runs (121 atoms): 306 to 722 s each on 16 vCPUs (AMD EPYC).", "melt and quench of the insulator on the channel with PET-MAD, 10 runs (236 atoms): 532 to 1,524 s each on 16 vCPUs (AMD EPYC, Intel Xeon).", "r²SCAN relaxation of the stack in our DFT code, 10 runs (236 atoms): 128 to 621 s each on 16 vCPUs (AMD EPYC, Intel Xeon)."]}